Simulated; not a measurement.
{"formula": "Ca2BN2Br", "space_group": "R-3m", "property": "spin–orbit splittings at the band edges", "method": {"name": "r²SCAN with spin–orbit coupling", "program": "dft", "known_error": "In our tests on 11 semiconductors with no atom heavier than tellurium, r²SCAN's split-off energies were typically 5% under the measured ones (in Carrier and Wei, arXiv:cond-mat/0403409), while its gaps are usually too narrow, and its spin splittings have had only one test against measurement (Sakano et al., arXiv:1205.3005)."}, "notes": ["The bands, and so the gap, were made self-consistent with spin–orbit coupling, with no atom moved.", "The crystal has an inversion, which with time reversal keeps every level twofold, so no band's spins are split.", "Coordinates of k are in the reciprocal axes of the conventional cell.", "The remaining notes are on the crystal's structure and ground state.", "The gap in r²SCAN is typically 20 to 30% too narrow, by our tests."], "values": {"r²SCAN_gap_without_the_coupling_eV": 3.47, "r²SCAN_gap_with_the_coupling_eV": 3.47, "valence_top_at": "zone-boundary point k = (0.5, 0, 0.5)", "conduction_bottom_at": "Γ", "valence_spin_splitting_meV": 0, "valence_spin_splitting_coefficient_α_eV_Å": 0, "conduction_spin_splitting_meV": 0, "conduction_spin_splitting_coefficient_α_eV_Å": 0}, "structure": {"cell": {"a": 3.858, "c": 25.866}, "sites": [["Ca", "6c", 0, 0, 0.2512], ["B", "3a", 0, 0, 0], ["N", "6c", 0, 0, 0.0518], ["Br", "3b", 0, 0, 0.5]], "relaxed_in": "r²SCAN", "starting_structure": "a calculated one, made by putting other elements into a structure from the Materials Project or the Crystallography Open Database and relaxing it with the learned potential PET-OMat"}, "ground_state": {"method": "r²SCAN", "program": "dft", "energy_above_hull_meV_per_atom": 0, "magnetic_order": "none"}, "notes_on_the_results": {"notes": ["Without the coupling, neither edge is a threefold level that lies clear of the other bands, so no split-off energy is given."]}, "run_times": {"this_property": ["r²SCAN+SOC single point with band energies (6 atoms, 100 k-points, with a search for the band edges over many further k-points): 4 s on 16 vCPUs (AMD EPYC)."]}}